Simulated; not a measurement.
{"step": "CH3C(C)C* → CH3CC* + C*", "face": "Rh(111)", "about": "Part of a network of reactions for the thermal atomic layer deposition of Rh on itself. The slab was cut from the crystal at rev-vdW-DF2's lattice (a = 3.811 Å), and is 6.6 Å thick, with its lowest 50% of atoms held. In rev-vdW-DF2's tests of this slab with Cl, CO and an adatom, a finer k-mesh than the energies' moved an energy of adsorption by up to 0.01 eV (0.6%), a wider cell (where the site was the same) by 0.04 eV (2.1%), and more held layers by 0.06 eV (3.0%), where the percentages are of those energies' mean size. The clean slab has no moment in rev-vdW-DF2, but r²SCAN+rVV10 has a magnetic state that is 3 meV an atom lower, which isn't used.", "method": "Plane-wave PAW DFT in our DFT code. rev-vdW-DF2 made the structures and vibrations, from starts that learned potentials proposed, and r²SCAN+rVV10, optB88-vdW and RPBE are single points on those structures. optB88-vdW is close kin to rev-vdW-DF2, so their agreement shows little, and RPBE has no dispersion, so it binds large fragments too weakly. A star marks what is adsorbed. Each fragment is alone in its cell on a clean face, where a film that grows is crowded and rough. Energies are electronic, with no zero-point energy unless they say so. The slab is Rh64, with its lowest 32 atoms held, in a cell of 1.01 nm² by 25 Å, with a dipole correction. Its k-mesh is 2×2 shifted for structures and 3×3 shifted for energies, which are extrapolated from a Gaussian smearing of 0.2 eV. Each energy had a search for lower electronic states. rev-vdW-DF2's also tested for a magnet, and the other methods have spin only where it found one. Wavenumbers are with the slab held still, so by the reduced mass the stretch of a bond to one of its atoms is too low, by up to about half where that atom is much the lighter. Reactants and products are each at their lowest found, and apart, from runs that aren't among those timed here. Atoms count as bonded within 1.22 times the sum of their covalent radii plus 0.1 Å, and hollows of different stacking aren't told apart.", "search": "The learned potential PET-MAD began 18 scans and 40 guesses with the bonds half made, and refined the lowest, which it also tried at 24 other places. Another learned potential climbed from 32 copies of the lowest tops. DFT tried 2 of the lowest paths, and a lower one may exist. Moves between sites and conformers are taken to be faster than the step. One calculator jumped between all these structures, which is the likely cause of any warning on its trajectory's energy.", "known_errors": ["Against 15 barriers of small molecules on Ru, Rh, Ir and NiAl, derived from measurements (three are those of functionals that match molecular beams, one of them RPBE), the mean absolute error was 0.41 eV (46% of the mean size) in rev-vdW-DF2, 0.50 (55%) in r²SCAN+rVV10, 0.35 (39%) in optB88-vdW and 0.16 (18%) in RPBE. On average rev-vdW-DF2 put the 7 from the gas 0.56 eV (77%) too low, the 5 splittings on the surface 0.29 eV (31%) too low and the 3 recombinations 0.28 eV (22%) too high. In rev-vdW-DF2, 29 differences between them of over 0.2 eV (0.87 on average) were 58% off, and 86% had the right sign. So rev-vdW-DF2 missed our pass mark (0.2 eV and 25%, with differences under 50% off and 85% right in sign). RPBE met it. Trends between faces are barely tested. No measured case had a halogen, a precursor or a large ligand, or was on Mo or a silicide.", "A random 162 steps were searched again on PET-MAD alone, about three times as hard and from another seed. In rev-vdW-DF2 its top was over 0.1 eV lower (about 14% of a typical barrier) in 24, and that much higher in 11. Only 10 of the lower ones were converged saddles that lead to the products, and those were at most 0.5 eV lower.", "As a test of the program alone, VASP made r²SCAN+rVV10 single points on the same structures for 1099 steps of smaller fragments without spin. Its barriers differed from our DFT code's by a mean 0.004 eV (0.6% of their mean size), and by at most 0.03."], "outcome": "The top is a saddle that was converged on DFT's forces, with a negative curvature along its mode. DFT relaxations from its two sides gave the structures before and after it. Those could stop at 0.05 eV/Å, so either may be a shelf and no true minimum.", "top_above_the_reactants_eV": {"rev-vdW-DF2": 1.07, "r²SCAN+rVV10": 1.06, "optB88-vdW": 1.07, "RPBE": 1.09, "range": "0.03 eV, 3% of their mean size (0.01 eV without RPBE)"}, "reaction_energy_eV": {"rev-vdW-DF2": 0.06, "r²SCAN+rVV10": -0.09, "optB88-vdW": 0.11, "RPBE": 0.15, "range": "0.24 eV, 234% of their mean size (0.20 eV without RPBE)", "signs": "differ"}, "rates": {"about": "By transition-state theory, at kT/h over the highest in free energy of the top and the two sides, with no tunnelling, diffusion or count of equivalent paths. Where two fragments meet, a constant is per site, and is to be multiplied by both coverages. The adsorbate's atoms vibrate harmonically on a rigid slab, with imaginary modes and those under 50 cm⁻¹ raised to that, which understates the entropy of what is loosely bound.", "°C": [200, 300, 400], "forward": {"rev-vdW-DF2_zero_point_change_to_the_top_eV": -0.07, "rev-vdW-DF2_prefactor_over_the_top_at_300_°C_per_s": "2.3e+13", "log10_rate_constant_per_s": {"rev-vdW-DF2": [2.7, 4.6, 6.0], "r²SCAN+rVV10": [2.7, 4.7, 6.0], "optB88-vdW": [2.7, 4.6, 6.0], "RPBE": [2.4, 4.4, 5.8], "range": [0.3, 0.3, 0.2], "range_without_RPBE": [0.0, 0.1, 0.0]}}, "backward": {"rev-vdW-DF2_zero_point_change_to_the_top_eV": -0.02, "rev-vdW-DF2_prefactor_over_the_top_at_300_°C_per_s": "5.3e+12", "log10_rate_constant_per_s": {"rev-vdW-DF2": [2.2, 4.1, 5.4], "r²SCAN+rVV10": [0.6, 2.7, 4.2], "optB88-vdW": [2.7, 4.5, 5.7], "RPBE": [2.8, 4.6, 5.8], "range": [2.2, 1.9, 1.6], "range_without_RPBE": [2.1, 1.8, 1.5]}}}, "in_rev-vdW-DF2": {"apart": {"CH3C(C)C*": "C to 3 Rh (×2); C to 1 Rh", "C*": "C to 3 Rh", "CH3CC*": "C to 3 Rh (×2)"}, "along_the_path": {"before": {"eV_against_the_top_on_the_structures_mesh": -1.06, "parting_C2–C3_Å": 1.46, "bonded": "C to 3 Rh (×2); C to 1 Rh"}, "top": {"eV_against_the_top_on_the_structures_mesh": 0.0, "parting_C2–C3_Å": 2.13, "bonded": "C to 3 Rh (×2); C to 1 Rh"}, "after": {"eV_against_the_top_on_the_structures_mesh": -0.73, "parting_C2–C3_Å": 3.24, "bonded": "C to 3 Rh (×2); C to 2 Rh"}}, "at_the_top": {"bonds_to_the_slab_Å": {"C1–Rh(s)": [1.97, 2.02, 2.15], "C2–Rh(s)": [2.09], "C3–Rh(s)": [1.88, 1.9, 2.01]}, "own_bonds_Å": {"C1–C2": 1.35, "C2–C4": 1.47, "C4–H5": 1.1, "C4–H6": 1.1, "C4–H7": 1.1}, "bader_charge_e": -0.6, "bader_charges_e": {"C1": -0.29, "C2": -0.14, "C3": -0.39, "C4": 0.07, "H5": 0.05, "H6": 0.05, "H7": 0.05}, "work_function_eV": {"clean": 5.43, "with_it": 4.82}, "d_band_centre_of_the_bonded_atoms_when_clean_eV": -1.77, "largest_move_of_a_slab_atom_Å": 0.12, "wavenumbers_cm-1": "350i 88 135 156 286 318 385 422 488 528 561 896 947 1021 1340 1399 1412 1490 2926 2980 3032", "structure_Å": "C1 0.00 0.00 1.34; C2 -0.99 -0.56 2.07; C3 -2.84 -0.04 1.13; C4 -1.31 -1.12 3.39; H5 -0.52 -1.84 3.67; H6 -2.28 -1.63 3.38; H7 -1.33 -0.32 4.15; Rh(s) -1.42 -0.99 0.06; Rh(s) 1.31 -0.92 0.10; Rh(s) -0.05 1.51 0.07; Rh(s) -4.17 -0.93 0.11; Rh(s) -2.78 1.52 0.08"}}, "run_times": ["a search for a fragment's poses with the learned potential PET-MAD (71 atoms): 402 s on 16 vCPUs (AMD EPYC).", "a search for a step's saddles with the learned potential PET-MAD (71 atoms): 425 s on 16 vCPUs (AMD EPYC).", "rev-vdW-DF2 search for a saddle and its ends in our DFT code, with the learned potential PET-MAD choosing the steps (71 atoms): 1,050 s on 16 vCPUs (AMD EPYC).", "rev-vdW-DF2 relaxation of a slab in our DFT code (64 atoms): 27 s on 16 vCPUs (AMD EPYC).", "rev-vdW-DF2 single point on a slab in our DFT code, with a search for lower electronic states, 3 runs (64 to 71 atoms): 18 to 389 s each on 16 vCPUs (AMD EPYC).", "r²SCAN+rVV10 single point on a slab in our DFT code, with a search for lower electronic states, 2 runs (64 to 71 atoms): 101 to 228 s each on 16 vCPUs (AMD EPYC, Intel Xeon).", "optB88-vdW single point on a slab in our DFT code, with a search for lower electronic states, 2 runs (64 to 71 atoms): 40 to 77 s each on 16 vCPUs (AMD EPYC).", "RPBE single point on a slab in our DFT code, with a search for lower electronic states, 2 runs (64 to 71 atoms): 29 to 59 s each on 16 vCPUs (AMD EPYC).", "searches for saddles and their ends with a learned potential, and not DFT (71 atoms): 24 s on one shared H100.", "rev-vdW-DF2 force constants of an adsorbate by finite differences in our DFT code, 2 runs (71 atoms): 255 to 393 s each on 16 vCPUs (AMD EPYC)."]}